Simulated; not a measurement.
{"formula": "YCo3ZnB", "space_group": "P6/mmm", "property": "plasma frequency and Fermi velocity", "method": {"name": "r²SCAN", "program": "The DFT code and BoltzTraP2 26.3.1", "known_error": "In our tests on 28 metals, its plasma frequencies missed the measured ones by 13% in the median and were mostly too high, most of all in the magnets Fe and FeSn, at 1.7 and 2.6 times the measured."}, "notes": ["BoltzTraP2 interpolated the bands from 296 irreducible k-points. The sums over the Fermi surface are at 300 K, without spin–orbit coupling. The plasma frequency is Drude's, unscreened. All electrons are taken to have one mean free path λ, which isn't calculated. Correlations that make electrons heavier are left out.", "These are the figures of the magnetic order that is given, and can change much with that order.", "The remaining notes are on the crystal's structure and ground state.", "r²SCAN puts the magnetic metals Cr, Fe and Co too low in energy beside many of their compounds, so one that has been made can seem unstable, most of all where that element is among its competing phases.", "r²SCAN can give a metal moments that are too large, or that the real one lacks, and can choose the wrong order."], "caution": "The crystal's structure or ground state is in some doubt; see the notes after the results.", "values": {"plasma_frequency_eV": 3.65, "rms_fermi_velocity_1e5_m_per_s": 3.27, "resistivity_times_mean_free_path_1e-16_ohm_m2": 14.7, "lowest_plasma_frequency_eV": 3.38, "highest_plasma_frequency_eV": 4.14, "resistivity_times_mean_free_path_along_best_axis_1e-16_ohm_m2": 14.1, "resistivity_times_mean_free_path_along_worst_axis_1e-16_ohm_m2": 15.0, "spin_polarisation_of_current_percent": 39}, "structure": {"cell": {"a": 5.078, "c": 6.832}, "sites": [["Y", "1a", 0, 0, 0], ["Y", "1b", 0, 0, 0.5], ["Co", "6i", 0.5, 0, 0.2952], ["Zn", "2c", "1/3", "2/3", 0], ["B", "2d", "1/3", "2/3", 0.5]], "relaxed_in": "r²SCAN", "starting_structure": "a calculated one, made by putting other elements into a structure from the Materials Project or the Crystallography Open Database and relaxing it with the learned potential PET-OMat"}, "ground_state": {"method": "r²SCAN", "program": "dft", "energy_above_hull_meV_per_atom": 48, "magnetic_order": "ferromagnetic", "kind_of_order_is_decided_in_this_method": false}, "notes_on_the_results": {"notes": ["The plasma frequency is 3.38 eV in the ab plane and 4.14 along c, with a root mean square of 3.65.", "The resistivity times λ is 15.0 × 10⁻¹⁶ Ω m² in the ab plane and 14.1 along c, with a harmonic mean of 14.7.", "The mean plasma frequency is 3.04 eV for the majority spin and 2.02 eV for the minority spin, which add in squares. In these sums the two spins have 0.16 and 0.45 states per eV and atom, with root-mean-square velocities of 5.31 and 2.11 × 10⁵ m/s. With one relaxation time, the current's spin polarisation is 39%, in favour of the majority spin.", "The remaining notes are on the crystal's structure and ground state.", "The magnetic order is undecided, since the lowest states are too close to rank with confidence."]}, "run_times": {"this_property": ["r²SCAN single point with band energies, 5 runs (12 atoms, 800 k-points, spin-polarised): from 17 s (bands at 48 k-points) to 39 s (bands at 320 k-points) on 16 vCPUs (AMD EPYC), summing to 2.3 min.", "BoltzTraP2, band interpolation and Boltzmann transport, 3 runs (12 atoms, 20 bands): from 11 s (48 irreducible k-points) to 15 s (296 irreducible k-points) on 4 vCPUs (AMD EPYC), summing to 39 s.", "Together these used 39 vCPU-minutes."]}}